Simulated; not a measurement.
{"formula": "YNi2AsN", "space_group": "Cmcm", "property": "optical response and colour of a metal", "method": {"name": "r²SCAN", "program": "dft", "known_error": "In our tests on 21 metals, its reflectance near 633 nm missed the measured one by 4 percentage points in the median, but by 19 to 28 in copper, TiN and AuAl₂, and in an earlier test by 38 in VN."}, "notes": ["The spectrum is that of independent particles, without local fields or spin–orbit coupling. The free electrons' damping isn't calculated, but taken as 0.1 eV. The transitions between bands are smeared by 0.1 eV, and their lifetimes, which would smooth peaks and dips, are left out.", "A reflectance is a flat surface's at normal incidence, and the colour is that of its mirror reflection in daylight. They and ε are means over polarisations. The film is free-standing and has that mean ε, and the sunlight is AM1.5G. The sphere is far smaller than the wavelength, and a value for a range is a mean over photon energy. The dip is the lowest clear local minimum from 390 to 750 nm, and its place is only rough.", "The lowest plasmon is taken as the first energy at which ε₁ rises through zero with an ε₂ under 2, or under 5 if that zero is sharp. The strongest peak of energy loss can lie far higher. Over 8 eV ε₁ often grazes zero, so the plasmon can be many eV wide, and another zero could have counted. Its energy hasn't been tested against measurement."], "structure": {"cell": {"a": 3.455, "b": 11.532, "c": 6.75}, "sites": [["Y", "4c", 0, 0.4724, 0.25], ["Ni", "8f", 0, 0.1649, 0.0489], ["As", "4c", 0, 0.7379, 0.25], ["N", "4a", 0, 0, 0]], "relaxed_in": "r²SCAN", "starting_structure": "a calculated one from the Alexandria database"}, "values": {"unscreened_plasma_energy_of_free_electrons_eV": 3.57, "least_unscreened_plasma_energy_over_polarisations_eV": 3.17, "polarisation_of_plasmon_and_onset": "along a", "lowest_plasmon_eV": 17.86, "interband_onset_eV": null, "reflectance_percent": {"450 nm": 36, "550 nm": 38, "633 nm": 48, "650 nm": 50}, "permittivity_at_633_nm": {"ε1": -1.2, "ε2": 12}, "dip_in_reflectance": {"wavelength_nm": 460, "reflectance_percent": 36}, "interband_ε2": {"0.5 eV": 34, "0.75 eV": 32, "1 eV": 23, "1.25 eV": 18, "1.5 eV": 17, "2 eV": 11, "3 eV": 10, "5 eV": 6.6}, "plasmonic_quality_−ε1/ε2_at_633_nm": 0.1, "colour_CIELAB": {"L*": 69, "a*": 6, "b*": 4, "C*": 7}, "sunlight_absorbed_by_an_opaque_piece_percent": 50, "daylight_through_a_10_nm_film_percent": 40, "width_of_hyperbolic_range_eV": 0.0, "absorption_of_a_small_sphere_in_water_um2_per_um3": {"400 to 700 nm": 20, "700 to 1350 nm": 7.9}, "mean_interband_ε2_from_800_to_2500_nm": 24}, "ground_state": {"method": "r²SCAN", "program": "dft", "energy_above_hull_meV_per_atom": 50, "magnetic_order": "none"}, "notes_on_the_results": {"notes": ["The free electrons' plasma energy is 3.57 eV (3.8 along a, 3.2 along b and 3.7 along c). The plasmon is given for light polarised along a, where the crystal conducts best. That polarisation's ε₁ first rises through zero at 1.45 eV, but with an ε₂ of 13 that is too damped to count as a plasmon. The lowest zero that is sharp, or has little loss, is the plasmon at 17.86 eV.", "For light polarised along a, the ε₂ of the transitions between bands is already over 1 at 0.3 eV, the lowest energy that is looked at, so no onset is given. A clear window, in which it stays under 1 just above the plasmon, is looked for only where the plasmon lies under 5 eV.", "At 633 nm, by axis, ε is −1.1 + 12i along a, −3.0 + 7.5i along b and 0.59 + 15i along c.", "The absorption of a small sphere of it in water has no strong, clear peak between 0.5 and 5 eV, but rises to 43 μm² per μm³ by 5 eV. The sphere's plasmon needs ε₁ near −3.5 and a small ε₂.", "From 2.78 eV to 3.76 eV, ε₁ is negative for one polarisation and positive for another, and that is the widest of several such stretches. But to count as hyperbolic it has to be larger in size than ε₂ in both, and no such range is 0.05 eV wide. Within that stretch it comes nearest at 3.35 eV, where ε is 2.5 + 8.9i along a, 2.5 + 10i along b and −2.6 + 9.4i along c."]}, "run_times": {"this_property": ["r²SCAN single point with independent-particle optics (10 atoms, 540 k-points, 270-point k-mesh for the optics, 142 bands, k·p interpolation between the k-points): 2.0 min on 4 vCPUs (AMD EPYC)."]}}